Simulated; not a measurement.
{"series": "Ru(Me-amd)(CO)* → Ru(CO)* + Me-amd* (Me-amd is N,N'-dimethylacetamidinate, C4H9N2) on Ru(0001)", "what_changes": "the layer that covers the face", "about": "These values are gathered from the members' own records, and the series may have further members that aren't given here. A pair of members is compared in the methods that have both. The methods disagree on it if two put it in opposite orders, each by more than any stated margin, and it's otherwise too close to tell if one is within that margin. Signs are counted likewise. A percentage is null where the mean size is within the margin. Agreement between methods doesn't show that they're right.", "quantities": [{"quantity": "the top above the reactants, in eV", "methods_and_checks": ["Plane-wave PAW DFT. rev-vdW-DF2 made the structures and vibrations, from starts that learned potentials proposed, and r²SCAN+rVV10, optB88-vdW and RPBE are single points on those structures. optB88-vdW is close kin to rev-vdW-DF2, so their agreement shows little. RPBE has no dispersion, so it binds large fragments too weakly, to the slab and to each other. A star marks what is adsorbed. Energies are electronic, with no zero-point energy unless they say so. PET-MAD ran with D3 dispersion. A covered cell keeps its whole layer, and no barrier to getting through that is counted. Against 15 barriers of small molecules on Ru, Rh, Ir and NiAl, derived from measurements (three are those of functionals that match molecular beams, one of them RPBE), the mean absolute error was 0.41 eV (46% of the mean size) in rev-vdW-DF2, 0.50 (55%) in r²SCAN+rVV10, 0.35 (39%) in optB88-vdW and 0.16 (18%) in RPBE. On average rev-vdW-DF2 put the 7 from the gas 0.56 eV (77%) too low, the 5 splittings on the surface 0.29 eV (31%) too low and the 3 recombinations 0.28 eV (22%) too high. In rev-vdW-DF2, 29 differences between them of over 0.2 eV (0.87 on average) were 58% off, and 86% had the right sign. So rev-vdW-DF2 missed our pass mark (0.2 eV and 25%, with differences under 50% off and 85% right in sign). RPBE met it. Trends between faces are barely tested. No measured case had a halogen, a precursor or a large ligand, or was on Mo or a silicide. That check is of clean faces. Among spectators only two values were checked, water's binding among O on Ru and CO's barrier to burning among O on Rh (with 0.44 of a layer, against the measured 0.5), and the mean absolute error was 0.18 eV (20% of the mean size) in rev-vdW-DF2, 0.33 (37%) in r²SCAN+rVV10, 0.18 (21%) in optB88-vdW and 0.27 (30%) in RPBE. These are too few for a pass."], "members": [{"member": "none", "rev-vdW-DF2": 0.49, "r²SCAN+rVV10": 0.5, "optB88-vdW": 0.5, "RPBE": 0.44}, {"member": "O*, 10 in the cell, or 9.8 a nm²", "rev-vdW-DF2": 1.11, "r²SCAN+rVV10": 1.02, "optB88-vdW": 1.16, "RPBE": 2.15}], "agreement": {"margin": 0.05, "all methods but RPBE": {"on_each_member's_sign": {"agree": 2, "disagree": 0}, "on_each_pair's_order": {"agree": 1, "disagree": 0}}, "all methods": {"on_each_member's_sign": {"agree": 2, "disagree": 0}, "on_each_pair's_order": {"agree": 1, "disagree": 0}}, "r²SCAN+rVV10 against rev-vdW-DF2": {"on_each_member's_sign": {"agree": 2, "disagree": 0}, "on_each_pair's_order": {"agree": 1, "disagree": 0}, "mean_difference": -0.04, "mean_absolute_difference_as_percent_of_the_mean_size": 6.3, "mean_absolute_difference_in_changes_between_members_as_percent_of_their_mean_size": 16.1}, "optB88-vdW against rev-vdW-DF2": {"on_each_member's_sign": {"agree": 2, "disagree": 0}, "on_each_pair's_order": {"agree": 1, "disagree": 0}, "mean_difference": 0.03, "mean_absolute_difference_as_percent_of_the_mean_size": 3.7, "mean_absolute_difference_in_changes_between_members_as_percent_of_their_mean_size": 6.5}, "RPBE against rev-vdW-DF2": {"on_each_member's_sign": {"agree": 2, "disagree": 0}, "on_each_pair's_order": {"agree": 1, "disagree": 0}, "mean_difference": 0.495, "mean_absolute_difference_as_percent_of_the_mean_size": 68.1, "mean_absolute_difference_in_changes_between_members_as_percent_of_their_mean_size": 175.8}}}]}